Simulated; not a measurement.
{"material": "amorphous Al₇₈Si₁₇Sr₅ oxide", "family": "silicate glasses and oxynitrides", "design": {"base": "Al", "second": "Si", "second_percent": 17, "third": "Sr", "third_percent": 5, "fourth": null, "fourth_percent": 0, "nitrogen": 0}, "nominal_atomic_percent": {"Al": 30.47, "O": 60.94, "Si": 6.64, "Sr": 1.95}, "method": "One cell of this glass, which learned potentials quenched from the melt and DFT then relaxed. One cell's values scatter about the glass's. Springs kept the hot anions from pairing. So fast a quench leaves more disorder than a real glass has, and the composition may really crystallise or unmix. VASP then calculated the cells in r²SCAN+rVV10 at one k-point, without spin. A learned potential proposes how the ions follow a strain or a field, and directions in which it slides are pinned. That can leave one cell's modulus a fifth too high. The moduli are Voigt's averages, an upper bound. Neighbours are counted within 1.32 times the cation's usual distance to its three nearest anions, and their means are over the cations. The mean bond length averages each kind of bond's median. The formation energy is from the elements' crystals and molecules, with no correction. The electrons' responses are plain r²SCAN's. The spectrum is of independent electrons on a finer mesh, with the empty bands raised by HSE06's shift. Tauc's line is fitted where α is 30,000 to 200,000 per cm, and no gap is given where it ends well below the cells' lowest transitions. The index is at 633 nm, from ε∞ in a finite field, with that spectrum's dispersion.", "check_against_measurements": {"summary": "Against measurements on dense films and bulk glasses of oxides and oxynitrides, this method's mean error, and its root-mean-square error in a change, were: density 1% low and 5% (45 cases); Young's modulus 18% low and 21% (29 cases); index 1% high and 3% (34 cases); dielectric constant κ 3% low and 37% (76 cases); Tauc gap 13% low and 23% (31 cases, and 1 with no value). Over amorphous materials of all sorts, they were 1% high and 2% for 50 bond lengths, and 1% high and 13% for 53 coordination numbers. No formation energy or thermal conductivity was compared.", "properties": {"density": {"bar": "met", "least_change_taken_as_resolved": "12%"}, "Young's modulus": {"bar": "missed, with an error in a change of 21% (23% among films), against a bar of 11% and 64% for predicting no change", "least_change_taken_as_resolved": "26%"}, "refractive index": {"bar": "missed, with an error in a change of 4.1% among films, against a bar of 3.5% and 19% for predicting no change", "least_change_taken_as_resolved": "7%"}, "dielectric constant κ": {"bar": "missed, with an error in a change of 37% (45% among films), against a bar of 15% and 90% for predicting no change", "least_change_taken_as_resolved": "45%"}, "Tauc gap": {"bar": "missed, with an error in a change of 23%, against a bar of 9% and 39% for predicting no change", "least_change_taken_as_resolved": "26%"}, "mean bond length": {"bar": "missed, with an error in a change of 2.7% among films, against a bar of 2% and 22% for predicting no change", "least_change_taken_as_resolved": "4%"}, "mean coordination number": {"bar": "missed, with an error in a change of 13% (15% among films), against a bar of 10% and 69% for predicting no change", "least_change_taken_as_resolved": "17%"}}}, "atoms_in_the_cell": {"Al": 30, "O": 61, "Si": 7, "Sr": 2}, "density_g_per_cm3": 3.015, "youngs_modulus_gpa": 124.195, "mean_coordination": 4.564, "mean_bond_length_angstrom": 1.832, "formation_energy_ev_per_atom": -3.17, "bulk_modulus_gpa": 95.922, "shear_modulus_gpa": 48.355, "failures": [], "structure_from_the_learned_potential": {"cubic_cell_side_angstrom": 10.594, "positions_angstrom": {"Al": [[3.088, 5.596, 8.358], [6.801, 5.835, 1.128], [7.544, 6.172, 8.973], [1.359, 4.075, 9.817], [8.129, 0.56, 3.024], [2.106, 7.627, 6.509], [5.708, 4.65, 6.36], [4.028, 2.823, 7.544], [6.804, 0.271, 0.638], [4.379, 1.623, 4.946], [0.365, 6.285, 5.049], [1.774, 1.176, 9.698], [6.739, 3.569, 9.123], [5.632, 9.48, 3.427], [8.32, 3.253, 2.575], [3.898, 4.202, 4.111], [0.37, 1.647, 1.452], [3.641, 5.172, 1.116], [7.452, 8.727, 9.855], [6.239, 6.51, 4.289], [8.716, 5.064, 5.037], [2.041, 9.77, 4.461], [9.396, 7.971, 7.579], [2.322, 6.698, 3.265], [10.351, 5.046, 7.722], [4.257, 2.326, 10.317], [9.949, 10.3, 9.864], [8.763, 7.522, 2.944], [4.287, 9.899, 9.728], [9.373, 2.212, 5.403]], "O": [[4.709, 2.731, 3.428], [7.933, 2.331, 9.421], [10.203, 1.071, 8.815], [6.874, 10.152, 2.268], [7.426, 7.182, 0.012], [7.106, 4.874, 10.232], [3.535, 1.257, 6.669], [0.472, 2.051, 5.37], [2.696, 0.808, 4.28], [6.735, 4.858, 7.861], [8.335, 10.155, 10.571], [0.648, 0.146, 0.408], [1.365, 5.197, 8.325], [4.908, 5.429, 4.842], [9.268, 1.605, 2.052], [8.885, 9.225, 3.478], [2.67, 9.32, 6.121], [0.75, 5.779, 3.192], [4.102, 4.633, 7.353], [6.047, 8.205, 4.592], [2.729, 2.671, 8.93], [9.995, 8.776, 9.038], [8.72, 3.466, 4.323], [9.196, 6.245, 8.251], [3.053, 5.07, 10.055], [7.191, 6.667, 2.742], [9.309, 4.516, 1.946], [6.684, 4.173, 2.083], [5.252, 2.658, 8.897], [8.73, 2.406, 6.974], [5.307, 0.155, 4.6], [9.825, 7.114, 1.618], [1.97, 10.485, 8.443], [8.825, 9.086, 6.255], [4.655, 8.774, 2.2], [0.389, 9.952, 4.888], [3.275, 5.167, 2.852], [0.32, 7.437, 6.589], [1.12, 2.563, 0.147], [7.146, 5.542, 5.491], [2.14, 6.481, 5.144], [7.459, 7.996, 8.228], [2.953, 7.264, 7.95], [8.662, 0.664, 4.759], [3.485, 0.732, 10.409], [2.704, 6.95, 1.463], [3.671, 8.426, 10.347], [10.211, 4.906, 5.981], [2.737, 3.216, 4.935], [2.242, 8.431, 3.479], [4.451, 9.875, 7.986], [1.196, 2.289, 2.82], [5.249, 2.897, 6.051], [10.174, 3.651, 8.78], [9.302, 6.638, 4.396], [5.039, 6.367, 1.017], [7.044, 2.007, 2.895], [5.997, 9.783, 10.116], [4.395, 3.52, 1.055], [5.808, 1.713, 0.786], [0.705, 5.276, 0.45]], "Si": [[10.459, 5.607, 1.78], [1.67, 2.137, 4.33], [4.092, 7.755, 1.146], [3.082, 10.413, 7.302], [5.713, 2.807, 2.101], [9.441, 9.762, 4.939], [9.253, 2.329, 8.498]], "Sr": [[6.393, 9.591, 6.545], [1.29, 7.554, 10.083]]}}, "structure_relaxed_by_dft": {"cubic_cell_side_angstrom": 10.591, "positions_angstrom": {"Al": [[3.089, 5.596, 8.351], [6.795, 5.828, 1.127], [7.543, 6.17, 8.972], [1.356, 4.063, 9.809], [8.107, 0.579, 3.034], [2.106, 7.628, 6.5], [5.709, 4.648, 6.358], [4.018, 2.826, 7.542], [6.814, 0.281, 0.632], [4.402, 1.614, 4.945], [0.368, 6.278, 5.043], [1.768, 1.178, 9.704], [6.732, 3.569, 9.122], [5.641, 9.471, 3.423], [8.303, 3.261, 2.573], [3.881, 4.207, 4.129], [0.356, 1.639, 1.458], [3.63, 5.168, 1.113], [7.429, 8.722, 9.852], [6.234, 6.502, 4.29], [8.719, 5.059, 5.033], [2.069, 9.775, 4.45], [9.4, 7.965, 7.571], [2.335, 6.691, 3.267], [10.354, 5.041, 7.715], [4.255, 2.323, 10.317], [9.954, 10.286, 9.856], [8.752, 7.517, 2.941], [4.28, 9.895, 9.73], [9.372, 2.215, 5.405]], "O": [[4.683, 2.733, 3.434], [7.928, 2.328, 9.42], [10.205, 1.072, 8.816], [6.873, 10.16, 2.262], [7.42, 7.175, 0.013], [7.114, 4.864, 10.233], [3.531, 1.266, 6.67], [0.474, 2.021, 5.398], [2.714, 0.823, 4.291], [6.724, 4.862, 7.863], [8.329, 10.149, 10.535], [0.646, 0.145, 0.411], [1.369, 5.197, 8.317], [4.903, 5.431, 4.85], [9.241, 1.61, 2.038], [8.853, 9.211, 3.486], [2.66, 9.326, 6.122], [0.755, 5.782, 3.185], [4.104, 4.632, 7.352], [6.048, 8.197, 4.593], [2.717, 2.676, 8.931], [10.022, 8.773, 9.016], [8.73, 3.462, 4.317], [9.194, 6.237, 8.236], [3.051, 5.076, 10.047], [7.185, 6.656, 2.741], [9.288, 4.529, 1.941], [6.669, 4.179, 2.085], [5.248, 2.65, 8.89], [8.733, 2.425, 6.977], [5.325, 0.15, 4.599], [9.825, 7.122, 1.618], [1.96, 10.489, 8.446], [8.842, 9.095, 6.259], [4.681, 8.761, 2.184], [0.403, 9.928, 4.825], [3.283, 5.167, 2.853], [0.321, 7.428, 6.581], [1.114, 2.56, 0.159], [7.146, 5.526, 5.485], [2.142, 6.472, 5.141], [7.463, 7.994, 8.226], [2.957, 7.262, 7.939], [8.677, 0.669, 4.754], [3.478, 0.733, 10.409], [2.699, 6.942, 1.458], [3.66, 8.42, 10.339], [10.214, 4.896, 5.975], [2.7, 3.248, 4.946], [2.31, 8.422, 3.49], [4.446, 9.879, 7.987], [1.173, 2.269, 2.836], [5.242, 2.899, 6.043], [10.181, 3.654, 8.789], [9.302, 6.631, 4.391], [5.033, 6.355, 1.008], [7.02, 2.019, 2.918], [5.986, 9.777, 10.127], [4.38, 3.517, 1.056], [5.803, 1.716, 0.788], [0.704, 5.272, 0.443]], "Si": [[10.453, 5.608, 1.773], [1.666, 2.137, 4.347], [4.092, 7.745, 1.14], [3.074, 10.417, 7.302], [5.694, 2.809, 2.107], [9.447, 9.759, 4.927], [9.257, 2.334, 8.503]], "Sr": [[6.4, 9.58, 6.551], [1.29, 7.54, 10.068]]}}, "run_times": ["melt and quench on the learned potential PET-MAD-S 1.6, 5 runs (97 to 100 atoms): 2,886 to 4,397 s each on 4 vCPUs (AMD EPYC, Intel Xeon).", "r²SCAN+rVV10 relaxation in VASP, 6 runs (97 to 100 atoms): 166 to 388 s each on 16 vCPUs (AMD EPYC, Intel Xeon).", "r²SCAN response to a field in VASP, 4 runs (97 to 100 atoms): 463 to 1,135 s each on 16 vCPUs (AMD EPYC, Intel Xeon).", "r²SCAN+rVV10 force constants in VASP, 4 runs (97 to 100 atoms): 259 to 610 s each on 16 vCPUs (AMD EPYC, Intel Xeon).", "r²SCAN+rVV10 elastic constants in VASP, 6 runs (97 to 100 atoms): 527 to 961 s each on 16 vCPUs (AMD EPYC, Intel Xeon).", "HSE06 levels in VASP, 4 runs (97 to 100 atoms): 81 to 149 s each on 16 vCPUs (AMD EPYC, Intel Xeon).", "r²SCAN optical spectrum in VASP, 4 runs (97 to 100 atoms): 346 to 411 s each on 16 vCPUs (AMD EPYC, Intel Xeon).", "melt and quench on the learned potential PET-MAD-S 1.6 (with VASP's single points, to correct its pressure) (97 atoms): 4,998 s on 4 vCPUs (AMD EPYC)."]}